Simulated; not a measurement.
{"formula": "CuAlTeS", "space_group": "I2_12_12_1", "property": "lattice thermal conductivity", "of": {"temperature_K": 600}, "method": {"name": "the phonons' Boltzmann equation with three-phonon, four-phonon and isotope scattering, and wave-like tunnelling between branches, on forces from r²SCAN", "program": "The DFT code, phono3py 4.13 and FourPhonon 1.3, with our own scripts for the force constants", "known_error": "In our tests near 300 K, some in PBEsol, crystals that were too anharmonic for this method or had imaginary modes came out at 0.3 to 4 times the measured value."}, "notes": ["Te and S are ordered here on sites with like surroundings, over which a real sample may mix them at random. The conductivity is the ordered model's. Scattering by disorder is left out, so the disordered alloy's may be several times lower, above all where it mixes unlike masses.", "Wavevectors q are in the reciprocal axes of the conventional cell.", "The values leave out spin–orbit coupling.", "The remaining notes are on the crystal's structure and ground state.", "r²SCAN puts Cu's and Ag's filled d levels too high, so such a compound's gap is typically 0.6 to 1.1 eV too narrow, and can close."], "caution": "Some of these results are doubtful; see the notes after them.", "structure": {"cell": {"a": 5.676, "b": 5.689, "c": 11.198}, "sites": [["Cu", "4c", 0, 0.25, 0.1009], ["Al", "4c", 0, 0.25, 0.6105], ["Te", "4a", 0.2376, 0, 0.25], ["S", "4b", 0.25, 0.5139, 0]], "relaxed_in": "r²SCAN", "starting_structure": "a calculated one from the Open Quantum Materials Database"}, "values": {"conductivity_W_per_m_K": null}, "ground_state": {"method": "r²SCAN", "program": "dft", "energy_above_hull_meV_per_atom": 71, "magnetic_order": "none"}, "notes_on_the_results": {"notes": ["The conductivity isn't settled, since at 600 K the calculated widths of its phonons are on average 9.1% of their frequencies, and we trust this perturbation theory only up to 8%. The fitted force constants give no imaginary phonon.", "The solution itself came to 1.87 W/(m K), as a mean over directions. That and the figures below may be far off, and count as no values. In our tests, crystals that were too anharmonic mostly came out at 0.4 to 0.9 times their measured conductivities, but CuI at 4 times. The force constants were fitted to the forces in 178 randomly displaced supercells, with Born charges found by perturbation theory with r²SCAN.", "By direction, the solution came to 1.95 W/(m K) along a, 1.79 along b and 1.87 along c.", "The heat capacity is 1.79 MJ/(m³ K). In displacements as large as classical thermal motion's, the cubic forces are 29% of the harmonic ones. The strongest bonds set that figure, which says little of a loosely held atom. Over all the modes, most of which carry little heat, the phonons' widths are on average 9.1% of their frequencies. Four-phonon collisions make 27% of the scattering of those that carry the heat.", "Half of the heat is carried by phonons below 34 cm⁻¹, and nine tenths below 56, in a spectrum that reaches 418 and whose widest gap runs from 262 to 311. Half is carried by free paths of over 46 nm, in modes that hold 0.47% of the heat capacity. Half is carried by phonons that are faster than 2.3 km/s, and half by those that live longer than 18 ps. These medians follow whichever modes still carry the heat, so more scattering can raise them.", "By frequency, in steps of 20 cm⁻¹ from zero, the shares of the heat are 19, 46, 27, 2, 1 and 1%, with 5% above 120. By branch, counted from the lowest at each wavevector, the first 6 carry 43, 34, 16, 1, 1 and 0%, and the other 18 together 6%.", "These are the 8 modes with the largest shares of the heat on this mesh of 1,210 wavevectors, each with its number of equivalent wavevectors, its frequency, speed and lifetime, and their joint share: branch 1 at q = (1/11, 1/11, 0), ×4, 15 cm⁻¹, 2.0 km/s, 120 ps, 3.1%; branch 3 at q = (0, 0, 1/5), ×2, 27 cm⁻¹, 4.4 km/s, 32 ps, 2.8%; branch 1 at q = (1/11, 0, 0), ×2, 14 cm⁻¹, 2.9 km/s, 84 ps, 2.8%; branch 2 at q = (0, 1/11, 0), ×2, 16 cm⁻¹, 2.9 km/s, 75 ps, 2.5%; branch 2 at q = (0, 0, 1/5), ×2, 18 cm⁻¹, 2.8 km/s, 70 ps, 2.5%; branch 1 at q = (0, 0, 1/5), ×2, 16 cm⁻¹, 2.7 km/s, 66 ps, 2.2%; branch 2 at q = (1/11, 1/11, 1/5), ×8, 22 cm⁻¹, 2.1 km/s, 36 ps, 2.0%; branch 3 at q = (1/11, 0, 1/5), ×4, 38 cm⁻¹, 4.4 km/s, 14 ps, 2.0%. The modes nearest Γ also stand for the longer waves that the mesh misses, so their shares, and those of the lowest frequencies, depend on the mesh. The four-phonon rates are sampled at random, so the lifetime and share of a mode that is scattered mostly that way can be far off.", "It would be 40% higher without four-phonon scattering, the same with one isotope of each element, and the same by relaxation times. Tunnelling between modes gives 9% of it, or 0.18 W/(m K), which is left out of the shares of the heat above. Our own correction for the longest sound waves, which phono3py's mesh samples poorly, gives 14% of the conductivity. In grains of 100 nm, whose walls scatter every phonon, it is 1.25 W/(m K), or 67% as much. That includes 0.18 W/(m K) of tunnelling, which was calculated again with the walls' scattering added to the modes' widths. Of the heat in those grains, tunnelling aside, half is carried below 39 cm⁻¹ and nine tenths below 78, and the lowest three branches carry 88%. With tunnelling, the conductivity within such a grain is 1.32 W/(m K) along a, 1.25 along b and 1.19 along c. Tunnelling isn't calculated again for the mean values without four-phonon scattering and with one isotope of each element, but is held at 0.18 W/(m K).", "By the fitted force constants, the lowest optical mode at Γ is 59 cm⁻¹, with 58% of its kinetic energy on Cu and 28% on Te; and the lowest mode of the waves that double the cell, at q = (1/2, 1/2, 0), is 47 cm⁻¹, with 64% of its kinetic energy on Te and 32% on Cu. A mode can be low because its atoms are heavy, so these shares needn't show which atom is held most loosely.", "At 600 K its phonons are strongly damped. Heat then also shifts their frequencies, which is left out, and can change the value by a third or more.", "A separate calculation of its harmonic spectrum, by frozen waves, found no imaginary mode at its own wavevectors."]}, "run_times": {"this_property": ["Drawing of randomly displaced supercells: 2 s on 4 vCPUs (AMD EPYC).", "r²SCAN single point, 64 runs: from 7 s (40 atoms, 9 k-points) to 14 s (40 atoms, 12 k-points) on 16 vCPUs (AMD EPYC), summing to 11 min.", "r²SCAN single point, 118 runs: from 11 s (24 atoms, 9 k-points) to 34 s (32 atoms, 12 k-points) on 4 vCPUs (AMD EPYC), summing to 44 min.", "r²SCAN DFPT permittivity and Born charges with their ground state (8 atoms, 128 k-points, further k-points of its own for the field's response): 40 s on 16 vCPUs (AMD EPYC).", "phono3py and FourPhonon, phonon Boltzmann transport with three-phonon scattering and randomly sampled four-phonon processes, after a fit of force constants to given forces (8 atoms, 1,210 three-phonon q-points): 3.0 min on 16 vCPUs (AMD EPYC).", "Together these used 6.8 vCPU-hours."]}}